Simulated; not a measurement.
{"formula": "TiNb6Mo5", "space_group": "Cmmm", "property": "optical response and colour of a metal", "method": {"name": "r²SCAN", "program": "dft", "known_error": "In our tests on 21 metals, its reflectance near 633 nm missed the measured one by 4 percentage points in the median, but by 19 to 28 in copper, TiN and AuAl₂, and in an earlier test by 38 in VN."}, "notes": ["The spectrum is that of independent particles, without local fields or spin–orbit coupling. The free electrons' damping isn't calculated, but taken as 0.1 eV. The transitions between bands are smeared by 0.1 eV, and their lifetimes, which would smooth peaks and dips, are left out.", "A reflectance is a flat surface's at normal incidence, and the colour is that of its mirror reflection in daylight. They and ε are means over polarisations. The film is free-standing and has that mean ε, and the sunlight is AM1.5G. The sphere is far smaller than the wavelength, and a value for a range is a mean over photon energy.", "The lowest plasmon is taken as the first energy at which ε₁ rises through zero with an ε₂ under 2, or under 5 if that zero is sharp. The strongest peak of energy loss can lie far higher. Over 8 eV ε₁ often grazes zero, so the plasmon can be many eV wide, and another zero could have counted. Its energy hasn't been tested against measurement."], "values": {"unscreened_plasma_energy_of_free_electrons_eV": 5.65, "least_unscreened_plasma_energy_over_polarisations_eV": 4.86, "polarisation_of_plasmon_and_onset": "along c", "lowest_plasmon_eV": 10.91, "interband_onset_eV": null, "reflectance_percent": {"450 nm": 58, "550 nm": 57, "633 nm": 58, "650 nm": 58}, "permittivity_at_633_nm": {"ε1": -2.3, "ε2": 23}, "interband_ε2": {"0.5 eV": 139, "0.75 eV": 81, "1 eV": 37, "1.25 eV": 27, "1.5 eV": 24, "2 eV": 23, "3 eV": 19, "5 eV": 21}, "plasmonic_quality_−ε1/ε2_at_633_nm": 0.1, "colour_CIELAB": {"L*": 80, "a*": 0, "b*": -1, "C*": 1}, "sunlight_absorbed_by_an_opaque_piece_percent": 32, "daylight_through_a_10_nm_film_percent": 18, "width_of_hyperbolic_range_eV": 0.0, "absorption_of_a_small_sphere_in_water_um2_per_um3": {"400 to 700 nm": 12, "700 to 1350 nm": 3.9}, "mean_interband_ε2_from_800_to_2500_nm": 54}, "structure": {"cell": {"a": 4.558, "b": 13.661, "c": 6.467}, "sites": [["Ti", "2a", 0, 0, 0], ["Nb", "4l", 0, 0.5, 0.2548], ["Nb", "8n", 0, 0.1689, 0.2524], ["Mo", "2d", 0, 0, 0.5], ["Mo", "4i", 0, 0.3364, 0], ["Mo", "4j", 0, 0.3332, 0.5]], "relaxed_in": "r²SCAN", "starting_structure": "a calculated one from the Alexandria database"}, "ground_state": {"method": "r²SCAN", "program": "dft", "energy_above_hull_meV_per_atom": 18, "magnetic_order": "none"}, "notes_on_the_results": {"notes": ["The free electrons' plasma energy is 5.65 eV (5.4 along a, 4.9 along b and 6.6 along c). The plasmon is given for light polarised along c, where the crystal conducts best. That polarisation's ε₁ first rises through zero at 2.20 eV, but with an ε₂ of 24 that is too damped to count as a plasmon. The lowest zero that is sharp, or has little loss, is the plasmon at 10.91 eV.", "Up to 8 eV, the mean ε₂ of the transitions between bands has a local peak of 24 at 4.0 eV. For light polarised along c, the ε₂ of the transitions between bands is already over 1 at 0.3 eV, the lowest energy that is looked at, so no onset is given. A clear window, in which it stays under 1 just above the plasmon, is looked for only where the plasmon lies under 5 eV.", "The absorption of a small sphere of it in water has no strong, clear peak between 0.5 and 5 eV, but rises to 24 μm² per μm³ by 5 eV. The sphere's plasmon needs ε₁ near −3.5 and a small ε₂.", "From 2.20 eV to 2.39 eV, ε₁ is negative for one polarisation and positive for another, and that is the widest of several such stretches. But to count as hyperbolic it has to be larger in size than ε₂ in both, and no such range is 0.05 eV wide. Within that stretch it comes nearest at 2.28 eV, where ε is −0.23 + 24i along a, 0.16 + 25i along b and 0.16 + 24i along c."]}, "run_times": {"this_property": ["r²SCAN single point with independent-particle optics (12 atoms, 320 k-points, 80-point k-mesh for the optics, 204 bands, k·p interpolation between the k-points): 2.5 min on 4 vCPUs (AMD EPYC)."]}}